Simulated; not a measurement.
{"series": "Reductive elimination of H–iPr from MH2(iPr), in the gas", "what_changes": "the central atom, M", "about": "These values are gathered from the members' own records, and the series may have further members that aren't given here. A pair of members is compared in the methods that have both. The methods disagree on it if two put it in opposite orders, each by more than any stated margin, and it's otherwise too close to tell if one is within that margin. Signs are counted likewise. A percentage is null where the mean size is within the margin. Agreement between methods doesn't show that they're right.", "quantities": [{"quantity": "the reaction's enthalpy at 298 K, in kJ/mol", "methods_and_checks": ["Single points, in Gaussian bases, on PBE0-D3(BJ) structures, with shared vibrational and spin–orbit terms. CCSD(T) is in a triple-zeta basis, with MP2's correction to quadruple zeta. A member may never have been made. The check that follows covers only the members that are marked as within it. On 16 measured enthalpies of reductive elimination (of H2, CH4, SiH4 or a halogen, mostly from groups 13 and 14), ωB97M-V is off by a mean of 11 kJ/mol (3.7%), and passes the marks that were set beforehand."], "members": [{"member": "BH2(iPr)", "note": "The DFT code warned of BH in r²SCAN-D4 (unstable start), so that method's value is less sure.", "ωB97M-V": 350.4, "PBE0-D3(BJ)": 370.5, "r²SCAN-D4": 369.5, "ωB97M(2)": 352.9, "CCSD(T)": 329.3}, {"member": "AlH2(iPr)", "ωB97M-V": 89.5, "PBE0-D3(BJ)": 97.7, "r²SCAN-D4": 111.3, "ωB97M(2)": 89.6, "CCSD(T)": 88.0}, {"member": "GaH2(iPr)", "ωB97M-V": 30.7, "PBE0-D3(BJ)": 39.1, "r²SCAN-D4": 49.2, "ωB97M(2)": 37.1, "CCSD(T)": 31.7}, {"member": "InH2(iPr)", "note": "In ωB97M-V, the saddle keeps 1 stray imaginary mode, of up to 78i cm⁻¹, which pushing the atoms that way didn't remove.", "ωB97M-V": -32.9, "PBE0-D3(BJ)": -34.3, "r²SCAN-D4": -29.7, "ωB97M(2)": -36.5, "CCSD(T)": -45.1}, {"member": "PH2(iPr)", "ωB97M-V": 202.3, "PBE0-D3(BJ)": 194.1, "r²SCAN-D4": 187.1, "ωB97M(2)": 196.8, "CCSD(T)": 187.9}, {"member": "AsH2(iPr)", "ωB97M-V": 122.0, "PBE0-D3(BJ)": 127.9, "r²SCAN-D4": 124.4, "ωB97M(2)": 130.7, "CCSD(T)": 124.3}, {"member": "SbH2(iPr)", "ωB97M-V": 61.3, "PBE0-D3(BJ)": 66.0, "r²SCAN-D4": 59.5, "ωB97M(2)": 67.3, "CCSD(T)": 63.3}, {"member": "BiH2(iPr)", "note": "BiH has a degenerate ground state, whose spin–orbit lowering (about 30 kJ/mol to first order) is treated only roughly, and may be missed in part or wholly. Every method shares that error.", "ωB97M-V": -26.9, "PBE0-D3(BJ)": -19.3, "r²SCAN-D4": -26.2, "ωB97M(2)": -22.4, "CCSD(T)": -21.9}], "agreement": {"margin": 4.0, "all methods": {"on_each_member's_sign": {"agree": 8, "disagree": 0}, "on_each_pair's_order": {"agree": 27, "disagree": 0, "too_close_to_tell": 1}}, "PBE0-D3(BJ) against ωB97M-V": {"on_each_member's_sign": {"agree": 8, "disagree": 0}, "on_each_pair's_order": {"agree": 28, "disagree": 0}, "mean_difference": 5.66, "mean_absolute_difference_as_percent_of_the_mean_size": 7.0, "mean_absolute_difference_in_changes_between_members_as_percent_of_their_mean_size": 6.3}, "r²SCAN-D4 against ωB97M-V": {"on_each_member's_sign": {"agree": 8, "disagree": 0}, "on_each_pair's_order": {"agree": 27, "disagree": 0, "too_close_to_tell": 1}, "mean_difference": 6.09, "mean_absolute_difference_as_percent_of_the_mean_size": 9.0, "mean_absolute_difference_in_changes_between_members_as_percent_of_their_mean_size": 10.1}, "ωB97M(2) against ωB97M-V": {"on_each_member's_sign": {"agree": 8, "disagree": 0}, "on_each_pair's_order": {"agree": 28, "disagree": 0}, "mean_difference": 2.39, "mean_absolute_difference_as_percent_of_the_mean_size": 4.1, "mean_absolute_difference_in_changes_between_members_as_percent_of_their_mean_size": 4.1}, "CCSD(T) against ωB97M-V": {"on_each_member's_sign": {"agree": 8, "disagree": 0}, "on_each_pair's_order": {"agree": 28, "disagree": 0}, "mean_difference": -4.86, "mean_absolute_difference_as_percent_of_the_mean_size": 6.5, "mean_absolute_difference_in_changes_between_members_as_percent_of_their_mean_size": 7.5}}}, {"quantity": "the saddle point's enthalpy over the separate reactants at 298 K, in kJ/mol", "methods_and_checks": ["Single points, in Gaussian bases, on PBE0-D3(BJ) structures, with shared vibrational and spin–orbit terms. CCSD(T) is in a triple-zeta basis, with MP2's correction to quadruple zeta. A member may never have been made. The check that follows covers only the members that are marked as within it. A check on 9 measured activation energies (of β-hydride elimination from alkyls of B, Al and Ga, and of the decay of SiH4, Si2H6 and GeH4) missed its marks, as only 5 gave a saddle in PBE0. With ωB97M-V added for such saddles, 9 of the same cases give one, and ωB97M-V is off by a mean of 10 kJ/mol (6.3%), and most on Si2H6, whose saddle lies under its products. Its changes between like molecules are 83% off, and too few are clear for a verdict."], "members": [{"member": "AlH2(iPr)", "ωB97M-V": 240.3, "PBE0-D3(BJ)": 214.1, "r²SCAN-D4": 200.9, "ωB97M(2)": 242.0, "CCSD(T)": 231.6}, {"member": "GaH2(iPr)", "ωB97M-V": 231.4, "PBE0-D3(BJ)": 208.1, "r²SCAN-D4": 190.1, "ωB97M(2)": 229.2, "CCSD(T)": 212.8}, {"member": "InH2(iPr)", "note": "PBE0-D3(BJ) gave no saddle here that could be followed down to both sides, so for this barrier the structures and vibrations of the saddle and the reactants are ωB97M-V's. In ωB97M-V, the saddle keeps 1 stray imaginary mode, of up to 78i cm⁻¹, which pushing the atoms that way didn't remove.", "ωB97M-V": 235.3, "PBE0-D3(BJ)": 212.4, "r²SCAN-D4": 199.1, "ωB97M(2)": 230.6, "CCSD(T)": 212.3}, {"member": "AsH2(iPr)", "note": "PBE0-D3(BJ) gave no saddle here that could be followed down to both sides, so for this barrier the structures and vibrations of the saddle and the reactants are ωB97M-V's. The saddle is a singlet, and leads to products of that spin or to their complex. Reaching the triplet product needs a change of spin, and a saddle in that spin may lie lower.", "ωB97M-V": 197.8, "PBE0-D3(BJ)": 195.5, "r²SCAN-D4": 194.2, "ωB97M(2)": 201.5, "CCSD(T)": 200.3}, {"member": "SbH2(iPr)", "note": "The saddle is a singlet, and leads to products of that spin or to their complex. Reaching the triplet product needs a change of spin, and a saddle in that spin may lie lower.", "ωB97M-V": 174.7, "PBE0-D3(BJ)": 166.8, "r²SCAN-D4": 162.4, "ωB97M(2)": 173.6, "CCSD(T)": 170.7}, {"member": "BiH2(iPr)", "note": "The saddle is a singlet, and leads to products of that spin or to their complex. Reaching the triplet product needs a change of spin, and a saddle in that spin may lie lower. BiH has a degenerate ground state, whose spin–orbit lowering (about 30 kJ/mol to first order) is treated only roughly, and may be missed in part or wholly. Every method shares that error.", "ωB97M-V": 144.6, "PBE0-D3(BJ)": 139.1, "r²SCAN-D4": 136.9, "ωB97M(2)": 143.9, "CCSD(T)": 142.2}], "agreement": {"margin": 4.0, "all methods": {"on_each_member's_sign": {"agree": 6, "disagree": 0}, "on_each_pair's_order": {"agree": 12, "disagree": 1, "too_close_to_tell": 2}}, "PBE0-D3(BJ) against ωB97M-V": {"on_each_member's_sign": {"agree": 6, "disagree": 0}, "on_each_pair's_order": {"agree": 13, "disagree": 0, "too_close_to_tell": 2}, "mean_difference": -14.7, "mean_absolute_difference_as_percent_of_the_mean_size": 7.2, "mean_absolute_difference_in_changes_between_members_as_percent_of_their_mean_size": 27.1}, "r²SCAN-D4 against ωB97M-V": {"on_each_member's_sign": {"agree": 6, "disagree": 0}, "on_each_pair's_order": {"agree": 12, "disagree": 1, "too_close_to_tell": 2}, "mean_difference": -23.4, "mean_absolute_difference_as_percent_of_the_mean_size": 11.5, "mean_absolute_difference_in_changes_between_members_as_percent_of_their_mean_size": 44.3}, "ωB97M(2) against ωB97M-V": {"on_each_member's_sign": {"agree": 6, "disagree": 0}, "on_each_pair's_order": {"agree": 14, "disagree": 0, "too_close_to_tell": 1}, "mean_difference": -0.55, "mean_absolute_difference_as_percent_of_the_mean_size": 1.2, "mean_absolute_difference_in_changes_between_members_as_percent_of_their_mean_size": 7.8}, "CCSD(T) against ωB97M-V": {"on_each_member's_sign": {"agree": 6, "disagree": 0}, "on_each_pair's_order": {"agree": 14, "disagree": 0, "too_close_to_tell": 1}, "mean_difference": -9.03, "mean_absolute_difference_as_percent_of_the_mean_size": 4.8, "mean_absolute_difference_in_changes_between_members_as_percent_of_their_mean_size": 26.1}}}]}